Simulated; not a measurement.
{"material": "amorphous SiO₂/largely crystalline HfO₂ with an oxide layer of 75% W and 25% Nb", "family": "dipole layers between amorphous silica and largely crystalline hafnia", "design": {"dopant": "W", "codopant": "Nb", "share": 25}, "added_cations_1e14_per_cm2": {"Nb": 1.81, "W": 5.44}, "method": "Learned potentials made this structure. NEP89 quenched the two films, and PET-MAD relaxed them, and then, with every mass set to 25 u, melted the middle of the stack at 5000 K, held it at 3200 K for 4.5 ps, cooled it to 1400 K in 9 ps and then to 100 K, and relaxed it. r²SCAN at 500 eV (PAW, Γ point, dipole correction) then relaxed it for up to 12 steps, towards 0.12 eV/Å. Atoms tagged 0 stayed where the potentials put them, and those tagged 2 moved as one body. The undoped stacks' and crystalline oxides' values were calculated beforehand in the DFT code, with the same PAW files. A threshold shift is the vacuum step of a blank, which is the same stack with a layer of HfO₂, less this stack's.", "check_against_measurements": "This method missed its check: for six elements, differences between mean shifts were 0.32 V off, where 0.25 was allowed and predicting no change gives 0.44. That supports a large change's direction, and not its size. The other quantities are unchecked. No measured shift was compared for Nb. No measured shift was compared for W.", "limits": "There is no silicon channel, gate metal or fixed charge, and the layer was put at the interface by hand. The potentials have no explicit long-range electrostatics. PET-MAD's energies favour large dipoles more than r²SCAN's do, so it probably exaggerates differences between layers. The slab's free faces can set its gap. The melt's height is fixed by an assumed volume for each oxide, which the added thickness mostly repeats.", "note": "This is one small glass. Its step scatters from glass to glass by 0.6 to 1.2 V, depending on the layer, so only the mean of many is a prediction. A state's shares are as the DFT code divides it among the atoms, and another division would give other shares.", "zero_of_the_shifts": "The blank only adds HfO₂ to HfO₂, which should shift nothing, yet its vacuum step lies 0.26 ± 0.05 V from that of the stack with no layer, for an unknown cause. So the zero of these shifts is unsure by about that much, and those from the blank were mostly more negative than the measured ones. This layer's mean shift is negative from the blank and positive from the stack with no layer, so the calculation doesn't show which way it moves a threshold.", "threshold_shift_of_all_cells_V": {"mean": -0.154, "standard_error": 0.077, "cells": 127, "mean_from_the_stack_with_no_layer": 0.11}, "r2SCAN": {"vacuum_step_hafnia_less_silica_eV": -1.176, "slab_gap_eV": 2.364, "highest_filled_state_shares": {"O": 0.94, "Si": 0.0, "Hf": 0.05, "Nb": 0.0, "W": 0.0}, "lowest_empty_state_shares": {"O": 0.36, "Si": 0.0, "Hf": 0.02, "Nb": 0.03, "W": 0.59}, "threshold_shift_V": -0.441, "largest_force_left_eV_per_angstrom": 0.075, "dopants": {"Nb": {"effective_coordination_number": 5.17, "oxygen_bond_angstrom": 1.95, "share_of_its_oxygens_on_Si": 0.0, "share_of_its_oxygens_on_Hf": 0.67}, "W": {"effective_coordination_number": 4.63, "oxygen_bond_angstrom": 1.845, "share_of_its_oxygens_on_Si": 0.04, "share_of_its_oxygens_on_Hf": 0.56}}, "Si_O_Si_bridges": 47, "oxygens_on_one_Si": 2, "O_O_bonds": 0}, "structure_from_the_learned_potentials": {"cell_angstrom": [10.5, 10.5, 31.0], "elements": "O O O O Si O Si O O O O O Si O O Si Si Si O Si Si O O O Si O Si O O Si O O O Si O O O O O Si Si O O Si O O O O O Si Si O O O O O O Si Si O Si O O O Si Si O O Si O O Si O O Hf Hf O O O O O O O O O Hf Hf O Hf O Hf Hf Hf Hf O O Hf O Hf O O O O O O O O Hf Hf O Hf Hf Hf O O O Hf O O O O O O Hf O Hf O O O O O O Hf Hf O O O Hf O O O O Hf Hf Nb O O O O O W Nb W O W O O O O O W O O W O O W O O O O O O O O", "tags": "1011000011011110101110010000111011011111000100010111010000001110010100101121121211222112121112222122121112122222112222212112111112122121111222121111111111111111111111111111111", "positions_angstrom": [[3.164, 7.912, 10.487], [8.443, 6.073, 8.018], [6.006, 5.336, 12.678], [4.778, 9.603, 11.819], [9.724, 2.888, 8.5], [2.887, 0.908, 8.204], [4.263, 3.494, 7.172], [10.034, 6.24, 6.009], [0.869, 9.247, 10.238], [0.491, 0.651, 11.919], [4.219, 4.968, 6.505], [9.783, 6.646, 10.392], [3.414, 1.819, 9.422], [4.628, 5.796, 10.629], [0.744, 5.97, 12.497], [7.697, 0.242, 6.03], [0.649, 2.013, 10.998], [8.454, 5.959, 6.385], [6.351, 1.232, 11.928], [1.704, 4.842, 11.799], [4.497, 5.755, 12.248], [3.634, 6.554, 8.367], [2.22, 6.694, 6.203], [8.684, 1.135, 13.073], [1.938, 1.7, 7.118], [7.77, 4.581, 5.795], [6.352, 8.117, 6.289], [4.83, 7.526, 6.145], [7.697, 5.122, 10.408], [5.631, 0.164, 10.949], [7.759, 3.5, 12.434], [3.028, 2.708, 6.416], [8.908, 8.844, 9.196], [8.974, 5.573, 9.473], [8.655, 2.882, 7.312], [9.846, 2.017, 9.952], [4.125, 7.249, 12.817], [3.183, 4.794, 12.552], [2.166, 1.952, 10.414], [7.299, 2.039, 12.923], [7.491, 9.409, 8.673], [9.236, 10.458, 5.586], [0.541, 7.594, 8.103], [0.782, 9.539, 11.834], [6.641, 9.567, 5.557], [3.904, 3.24, 8.764], [10.012, 4.357, 9.134], [6.677, 9.894, 9.992], [6.643, 8.289, 7.872], [3.316, 6.407, 9.902], [7.491, 5.054, 12.041], [2.231, 9.222, 12.507], [7.672, 0.173, 7.664], [10.183, 8.413, 12.361], [0.144, 10.117, 7.871], [0.609, 8.67, 5.702], [5.844, 3.1, 7.001], [0.024, 8.908, 8.951], [0.727, 7.261, 6.503], [7.322, 1.73, 5.477], [9.94, 6.822, 12.02], [0.81, 3.456, 11.804], [2.064, 5.433, 10.3], [1.306, 0.767, 5.946], [0.179, 10.134, 6.24], [3.581, 8.516, 11.936], [0.671, 2.4, 7.919], [8.581, 6.13, 12.639], [3.73, 6.478, 6.769], [7.495, 7.1, 5.743], [4.659, 1.081, 10.071], [7.357, 3.101, 6.384], [0.014, 0.284, 19.767], [0.393, 9.754, 17.366], [7.416, 7.161, 25.094], [1.428, 3.999, 21.518], [0.041, 3.873, 20.046], [8.564, 1.911, 25.522], [1.717, 6.337, 18.517], [8.89, 3.662, 23.709], [5.27, 9.994, 17.188], [2.26, 9.014, 21.397], [3.313, 5.407, 25.52], [0.916, 3.658, 23.517], [0.877, 8.91, 25.475], [1.172, 0.134, 21.446], [5.986, 0.978, 16.084], [8.565, 8.909, 25.523], [6.296, 3.674, 21.336], [6.164, 3.663, 23.51], [4.103, 9.346, 18.622], [3.779, 1.931, 19.997], [6.494, 6.887, 21.3], [7.416, 3.661, 25.096], [3.319, 8.914, 25.519], [6.123, 8.912, 25.464], [4.755, 8.913, 23.989], [5.089, 2.547, 16.916], [10.007, 8.911, 24.0], [3.318, 1.911, 25.518], [2.935, 3.635, 15.202], [3.635, 3.661, 23.702], [10.373, 10.398, 14.775], [8.649, 6.982, 20.433], [6.37, 5.594, 19.683], [3.64, 7.162, 23.709], [8.036, 3.637, 20.047], [4.755, 1.913, 23.989], [7.419, 0.16, 25.096], [0.874, 1.912, 25.477], [10.007, 1.912, 24.001], [2.169, 3.66, 25.099], [6.371, 0.128, 21.366], [9.658, 2.604, 15.564], [8.888, 7.164, 23.704], [6.119, 5.412, 25.466], [2.169, 7.161, 25.1], [6.166, 7.16, 23.508], [0.918, 7.164, 23.516], [5.003, 5.545, 21.882], [3.639, 0.164, 23.702], [4.321, 7.677, 19.69], [7.961, 0.274, 16.087], [2.173, 0.16, 25.101], [2.22, 1.906, 21.307], [9.104, 1.869, 20.225], [7.405, 1.868, 21.524], [10.188, 1.814, 21.88], [8.004, 0.146, 19.842], [0.871, 5.415, 25.468], [7.346, 8.806, 21.216], [8.561, 5.414, 25.519], [4.752, 5.41, 23.991], [5.956, 4.495, 18.072], [6.123, 1.914, 25.463], [4.966, 8.652, 21.955], [2.627, 0.265, 19.127], [1.022, 1.037, 17.996], [2.278, 5.732, 21.637], [8.892, 0.161, 23.71], [0.917, 0.16, 23.52], [6.166, 0.16, 23.51], [3.325, 7.391, 21.428], [10.003, 5.414, 23.995], [2.374, 4.648, 18.247], [4.042, 5.005, 17.57], [7.668, 5.234, 21.831], [0.256, 8.168, 19.443], [2.722, 2.494, 17.977], [9.218, 5.33, 18.468], [3.286, 2.208, 16.048], [9.04, 9.004, 20.136], [9.074, 5.176, 20.392], [6.852, 2.002, 14.474], [9.42, 3.912, 16.994], [10.213, 5.31, 21.861], [4.274, 1.059, 15.012], [4.888, 2.013, 21.816], [0.774, 4.186, 17.17], [2.829, 3.949, 19.935], [8.322, 7.054, 16.808], [2.68, 8.478, 17.408], [1.745, 1.228, 16.096], [9.089, 0.994, 14.88], [7.66, 3.47, 17.384], [5.038, 0.235, 19.889], [0.949, 8.06, 17.781], [5.373, 3.162, 19.562], [6.789, 6.12, 17.062], [9.009, 5.273, 15.916], [8.369, 8.237, 18.194], [9.962, 9.241, 21.757], [9.862, 2.2, 18.198], [7.949, 8.005, 15.457], [10.397, 7.213, 16.616]]}, "structure_after_r2SCAN": {"cell_angstrom": [10.5, 10.5, 31.0], "elements": "O O O O Si O Si O O O O O Si O O Si Si Si O Si Si O O O Si O Si O O Si O O O Si O O O O O Si Si O O Si O O O O O Si Si O O O O O O Si Si O Si O O O Si Si O O Si O O Si O O Hf Hf O O O O O O O O O Hf Hf O Hf O Hf Hf Hf Hf O O Hf O Hf O O O O O O O O Hf Hf O Hf Hf Hf O O O Hf O O O O O O Hf O Hf O O O O O O Hf Hf O O O Hf O O O O Hf Hf Nb O O O O O W Nb W O W O O O O O W O O W O O W O O O O O O O O", "tags": "1011000011011110101110010000111011011111000100010111010000001110010100101121121211222112121112222122121112122222112222212112111112122121111222121111111111111111111111111111111", "positions_angstrom": [[3.179, 7.92, 10.479], [8.443, 6.073, 8.018], [5.999, 5.348, 12.681], [4.779, 9.606, 11.823], [9.724, 2.888, 8.5], [2.887, 0.908, 8.204], [4.263, 3.494, 7.172], [10.034, 6.24, 6.009], [0.874, 9.224, 10.238], [0.517, 0.64, 11.895], [4.219, 4.968, 6.505], [9.763, 6.64, 10.395], [3.425, 1.818, 9.428], [4.617, 5.794, 10.637], [0.742, 5.974, 12.492], [7.697, 0.242, 6.03], [0.651, 2.011, 10.991], [8.454, 5.959, 6.385], [6.466, 1.14, 11.994], [1.699, 4.846, 11.796], [4.488, 5.753, 12.256], [3.634, 6.554, 8.367], [2.22, 6.694, 6.203], [8.857, 1.255, 13.137], [1.938, 1.7, 7.118], [7.77, 4.581, 5.795], [6.352, 8.117, 6.289], [4.83, 7.526, 6.145], [7.701, 5.081, 10.426], [5.652, 0.172, 10.977], [7.705, 3.491, 12.509], [3.028, 2.708, 6.416], [8.907, 8.851, 9.204], [8.962, 5.561, 9.477], [8.655, 2.882, 7.312], [9.844, 2.015, 9.95], [4.121, 7.251, 12.815], [3.173, 4.792, 12.557], [2.166, 1.959, 10.402], [7.383, 1.991, 12.994], [7.491, 9.409, 8.673], [9.236, 10.458, 5.586], [0.541, 7.594, 8.103], [0.784, 9.528, 11.83], [6.641, 9.567, 5.557], [3.904, 3.24, 8.764], [10.012, 4.357, 9.134], [6.658, 9.901, 9.978], [6.643, 8.289, 7.872], [3.314, 6.411, 9.901], [7.483, 5.036, 12.06], [2.23, 9.209, 12.506], [7.672, 0.173, 7.664], [10.178, 8.408, 12.358], [0.144, 10.117, 7.871], [0.609, 8.67, 5.702], [5.844, 3.1, 7.001], [0.024, 8.908, 8.951], [0.727, 7.261, 6.503], [7.322, 1.73, 5.477], [9.931, 6.814, 12.021], [0.811, 3.458, 11.794], [2.06, 5.441, 10.3], [1.306, 0.767, 5.946], [0.179, 10.134, 6.24], [3.585, 8.518, 11.934], [0.671, 2.4, 7.919], [8.58, 6.112, 12.649], [3.73, 6.478, 6.769], [7.495, 7.1, 5.743], [4.675, 1.136, 10.142], [7.357, 3.101, 6.384], [0.3, 0.328, 19.946], [0.723, 9.747, 17.538], [7.718, 7.191, 25.292], [1.671, 3.961, 21.696], [0.248, 3.817, 20.262], [8.866, 1.941, 25.72], [2.013, 6.31, 18.735], [9.192, 3.692, 23.907], [5.568, 9.88, 17.458], [2.577, 9.02, 21.567], [3.615, 5.438, 25.718], [1.218, 3.688, 23.714], [1.179, 8.94, 25.673], [1.469, 0.134, 21.634], [6.197, 0.819, 16.257], [8.867, 8.939, 25.72], [6.57, 3.695, 21.528], [6.466, 3.693, 23.708], [4.409, 9.308, 18.915], [4.065, 1.935, 20.19], [6.681, 6.968, 21.453], [7.718, 3.691, 25.294], [3.621, 8.945, 25.716], [6.425, 8.942, 25.661], [5.057, 8.943, 24.187], [5.341, 2.384, 17.08], [10.309, 8.942, 24.198], [3.62, 1.942, 25.716], [3.292, 3.537, 15.264], [3.937, 3.691, 23.899], [10.552, 10.544, 14.827], [8.946, 7.021, 20.607], [6.65, 5.618, 19.862], [3.942, 7.192, 23.907], [8.276, 3.669, 20.238], [5.057, 1.943, 24.187], [7.721, 0.19, 25.293], [1.176, 1.943, 25.675], [10.309, 1.942, 24.199], [2.471, 3.69, 25.297], [6.677, 0.166, 21.572], [9.82, 2.684, 15.685], [9.19, 7.194, 23.902], [6.42, 5.442, 25.664], [2.471, 7.191, 25.298], [6.468, 7.19, 23.706], [1.22, 7.194, 23.713], [5.252, 5.604, 22.081], [3.94, 0.194, 23.9], [4.727, 7.638, 19.988], [8.219, 0.327, 16.241], [2.475, 0.191, 25.299], [2.52, 1.906, 21.512], [9.398, 1.924, 20.425], [7.707, 1.906, 21.728], [10.491, 1.836, 22.075], [8.291, 0.176, 20.049], [1.173, 5.446, 25.665], [7.641, 8.837, 21.413], [8.863, 5.444, 25.717], [5.054, 5.441, 24.189], [6.236, 4.539, 18.274], [6.425, 1.944, 25.66], [5.261, 8.678, 22.165], [2.915, 0.282, 19.325], [1.304, 1.048, 18.173], [2.547, 5.688, 21.831], [9.193, 0.191, 23.908], [1.219, 0.19, 23.718], [6.468, 0.19, 23.707], [3.582, 7.35, 21.689], [10.305, 5.444, 24.193], [2.654, 4.637, 18.395], [4.331, 4.961, 17.711], [7.911, 5.292, 22.0], [0.6, 8.205, 19.674], [3.008, 2.47, 18.104], [9.512, 5.318, 18.676], [3.541, 2.13, 16.185], [9.326, 9.027, 20.322], [9.316, 5.212, 20.607], [6.987, 1.858, 14.561], [9.685, 3.923, 17.197], [10.48, 5.326, 22.047], [4.474, 0.88, 15.215], [5.184, 2.043, 22.006], [1.055, 4.189, 17.333], [3.044, 3.915, 20.087], [8.642, 7.067, 16.993], [2.999, 8.443, 17.709], [1.942, 1.25, 16.249], [9.237, 1.098, 14.964], [7.918, 3.524, 17.584], [5.329, 0.251, 20.112], [1.246, 8.063, 18.006], [5.629, 3.198, 19.748], [7.092, 6.174, 17.275], [9.291, 5.305, 16.121], [8.724, 8.273, 18.38], [10.259, 9.275, 21.94], [10.127, 2.224, 18.342], [8.261, 8.022, 15.646], [10.713, 7.197, 16.828]]}, "run_times": ["melt and quench of 2 cells with the learned potential PET-MAD, 64 runs (175 atoms): 2,221 to 6,387 s each on 4 vCPUs (AMD EPYC, Intel Xeon).", "r²SCAN relaxation, 128 runs (175 atoms): 112 to 1,471 s each on 16 vCPUs (AMD EPYC, Intel Xeon).", "HSE06 single point, 4 runs (175 atoms): 628 to 1,194 s each on 16 vCPUs (AMD EPYC, Intel Xeon)."]}